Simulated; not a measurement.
{"fragment": "HCl", "formula": "HCl", "face": "Al₃Sc(111)", "about": "Part of a network of reactions for the thermal atomic layer deposition of Al3Sc on itself. The slab was cut from the crystal at rev-vdW-DF2's lattice (a = 4.094 Å), and is 7.3 Å thick, with its lowest 50% of atoms held and Al and Sc outermost. In rev-vdW-DF2 it had the lowest surface energy of 9 endings of 5 low-index faces that aren't polar, each in its smallest cell, at chemical potentials midway between those of the film's equilibria with its two neighbouring solids. In rev-vdW-DF2's tests of this slab with Cl, CO and an adatom, a finer k-mesh than the energies' moved an energy of adsorption by up to 0.03 eV (2.3%), a wider cell (where the site was the same) by 0.04 eV (2.8%), and more held layers by 0.11 eV (7.6%), where the percentages are of those energies' mean size.", "method": "Plane-wave PAW DFT. rev-vdW-DF2 made the structures and vibrations, from starts that learned potentials proposed, and r²SCAN+rVV10, optB88-vdW and RPBE are single points on those structures. optB88-vdW is close kin to rev-vdW-DF2, so their agreement shows little, and RPBE has no dispersion, so it binds large fragments too weakly. A star marks what is adsorbed. Each fragment is alone in its cell on a clean face, where a film that grows is crowded and rough. Energies are electronic, with no zero-point energy unless they say so. The slab is Al48Sc16, with its lowest 32 atoms held, in a cell of 1.16 nm² by 22.5 Å, with a dipole correction. Its k-mesh is 2×2 shifted for structures and 3×3 shifted for energies, which are extrapolated from a Gaussian smearing of 0.2 eV. Each energy had a search for lower electronic states. rev-vdW-DF2's also tested for a magnet, and the other methods have spin only where it found one. Free molecules and solids were relaxed in rev-vdW-DF2 too, in cells and meshes of their own, and each method has one cutoff for them and the slab. Atoms count as bonded within 1.22 times the sum of their covalent radii plus 0.1 Å, and hollows of different stacking aren't told apart. Wavenumbers are with the slab held still, so by the reduced mass the stretch of a bond to one of its atoms is too low, by up to about half where that atom is much the lighter.", "search": "The learned potential PET-MAD relaxed 32 starts, which were made by docking it at random sites. It then tried 16 changes to the lowest. Another learned potential relaxed 48 more starts. DFT relaxed 2 of the proposed structures. Its state came from none of those searches' starts, but from a second search or a saddle's descent.", "known_errors": ["Against 9 binding energies of H, O and small molecules on Ru, Rh and Ir, derived from measurements, the mean absolute error was 0.33 eV (29% of the mean size) in rev-vdW-DF2, 0.49 (43%) in r²SCAN+rVV10, 0.33 (29%) in optB88-vdW and 0.29 (25%) in RPBE. In rev-vdW-DF2, all of them were too strong. RPBE's error is mostly that of NH₃ and two alkanes, which it binds too weakly or not at all. In rev-vdW-DF2, 7 differences between them of over 0.2 eV (0.61 on average) were 25% off, and 100% had the right sign. So rev-vdW-DF2 missed our pass mark (0.2 eV and 25%, with differences under 50% off and 85% right in sign). Trends between faces are barely tested. No measured case had a halogen, a precursor or a large ligand, or was on Mo or a compound.", "A random 75 early fragments were searched again, about three times as hard and from another seed. In rev-vdW-DF2 that found a state over 0.1 eV lower (3% of a mean formation energy) in 6 of them, by at most 0.8 eV. The larger ones among them had had about 50 to 65 starts on PET-MAD, where later ones have 112."], "first_starts_that_became_something_else_on_PET-MAD": {"Cl* + H*": 23}, "adsorption_energy_eV": {"reaction": "HCl(g) → HCl*", "rev-vdW-DF2": -0.36, "r²SCAN+rVV10": -0.39, "optB88-vdW": -0.38, "RPBE": -0.02, "range": "0.37 eV, 129% of their mean size (0.03 eV without RPBE)", "signs": "too near zero to tell"}, "desorption": {"about": "Whole, by detailed balance with an ideal gas, assuming that every collision sticks with no barrier, on 15 sites a nm². It may react sooner. The adsorbate's atoms vibrate harmonically on a rigid slab, with imaginary modes and those under 50 cm⁻¹ raised to that, which understates the entropy of what is loosely bound.", "°C": [200, 300, 400], "rev-vdW-DF2_zero_point_change_on_adsorbing_eV": 0.02, "free_energy_of_adsorption_at_10_Pa_eV": {"rev-vdW-DF2": [0.56, 0.74, 0.92], "r²SCAN+rVV10": [0.52, 0.7, 0.88], "optB88-vdW": [0.54, 0.72, 0.9]}, "log10_rate_constant_per_s": {"rev-vdW-DF2": [10.0, 10.6, 10.9], "r²SCAN+rVV10": [9.7, 10.3, 10.7], "optB88-vdW": [9.8, 10.4, 10.8], "range": [0.3, 0.3, 0.2]}, "unbound_at_this_structure_or_too_weakly_bound_for_a_rate_in": ["RPBE"]}, "in_rev-vdW-DF2": {"bonded": "Cl to 1 Sc", "bonds_to_the_slab_Å": {"Cl1–Sc(s)": [2.83]}, "own_bonds_Å": {"Cl1–H2": 1.3}, "bader_charge_e": -0.04, "bader_charges_e": {"Cl1": -0.33, "H2": 0.29}, "work_function_eV": {"clean": 4.43, "with_it": 4.13}, "d_band_centre_of_the_bonded_atoms_when_clean_eV": 1.95, "largest_move_of_a_slab_atom_Å": 0.09, "wavenumbers_cm-1": "35 49 56 106 207 2727", "structure_Å": "Cl1 0.00 0.00 2.73; H2 -0.12 -1.28 2.90; Sc(s) -0.02 -0.06 -0.10"}, "doubts": ["Some of these results are doubtful; see the notes after them."], "notes_on_the_results": {"doubts": ["In DFT 1 of its 2 starts didn't stay whole, and the lowest of those became Cl* + H*, so this minimum may be a high and short-lived one, whose energy is no guide to how strongly the face binds it."]}, "run_times": ["a search for a fragment's poses with the learned potential PET-MAD (66 atoms): 137 s on 16 vCPUs (Intel Xeon).", "relaxations with a learned potential, and not DFT (66 atoms): 2 s on one shared H100.", "rev-vdW-DF2 relaxation of a slab, 3 runs (64 to 66 atoms): 17 to 170 s each on 16 vCPUs (AMD EPYC).", "rev-vdW-DF2 single point on a slab, with a search for lower electronic states, 3 runs (64 to 66 atoms): 12 to 169 s each on 16 vCPUs (AMD EPYC).", "r²SCAN+rVV10 single point on a slab, with a search for lower electronic states, 2 runs (64 to 66 atoms): 69 to 116 s each on 16 vCPUs (AMD EPYC).", "optB88-vdW single point on a slab, with a search for lower electronic states, 2 runs (64 to 66 atoms): 29 to 36 s each on 16 vCPUs (AMD EPYC).", "RPBE single point on a slab, with a search for lower electronic states, 2 runs (64 to 66 atoms): 25 to 26 s each on 16 vCPUs (AMD EPYC).", "rev-vdW-DF2 force constants of an adsorbate by finite differences in the DFT code (66 atoms): 166 s on 16 vCPUs (AMD EPYC)."]}